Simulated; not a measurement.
{"formula": "MoPd6Zn", "space_group": "P4/mmm", "property": "magnetic moments under pressure", "method": {"name": "r²SCAN, from cells of slightly less and more volume with the shape and atoms relaxed, at 0 K", "program": "dft", "known_error": "In our tests of r²SCAN on three strongly magnetic metals, the net moment's fall with pressure was within 12% of the measured one in two of them, but three times too small in YFe₂, and in 29 crystals whose d ln m/d ln V was 1 or more, another meta-GGA found no magnetic order in half, and typically differed by a factor of two in the rest."}, "notes": ["The remaining notes are on the crystal's structure and ground state.", "r²SCAN can give a metal moments that are too large, or that the real one lacks, and can choose the wrong order."], "caution": "The crystal's structure or ground state is in some doubt; see the notes after the results.", "structure": {"cell": {"a": 3.89, "c": 7.771}, "sites": [["Mo", "1a", 0, 0, 0], ["Pd", "1c", 0.5, 0.5, 0], ["Pd", "1d", 0.5, 0.5, 0.5], ["Pd", "4i", 0, 0.5, 0.2455], ["Zn", "1b", 0, 0, 0.5]], "relaxed_in": "r²SCAN", "starting_structure": "a calculated one from the Alexandria database"}, "values": {"log_moment_slope_with_log_volume": 3.12, "hydrostatic_bulk_modulus_GPa": 192}, "ground_state": {"method": "r²SCAN", "program": "dft", "energy_above_hull_meV_per_atom": 10, "magnetic_order": "antiferromagnetic", "kind_of_order_is_decided_in_this_method": false}, "notes_on_the_results": {"notes": ["With 2% less and more volume (steps of 0.02 in ln V), and the shape and atoms relaxed, in the same magnetic order, the pressure changes by +4.05 and −3.63 GPa, which is a bulk modulus of 192 GPa. Each 1% of volume changes a by 0.32% and c by 0.36%.", "The integral of the spin density's size, which is 0.09 μB per atom, changes by −6.35% when squeezed and by +6.13% when stretched, so d ln m/d ln V is 3.12.", "The remaining notes are on the crystal's structure and ground state.", "The magnetic order is undecided, since the lowest states are too close to rank with confidence."]}, "run_times": {"this_property": ["r²SCAN relaxation in a fixed cell, 5 runs (16 atoms, 392 k-points, spin-polarised): from 30 s (3 steps) to 50 s (1 step) on 16 vCPUs, summing to 3.2 min."]}}